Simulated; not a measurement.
{"formula": "Ni3InGa2", "space_group": "P6/mmm", "property": "relaxed structure and formation energy", "method": {"name": "r²SCAN", "program": "dft", "known_error": "On alloys and other crystals with few anions or none in our tests, it missed measured formation enthalpies by 0.05 eV per atom and volumes by 1.5% on average. Its competing phases and elements may have used one too. Put on one zero, their energies agreed within 0.13 meV per atom in nine of ten, but about one magnetic run in fifty ended in another state."}, "notes": ["A learned potential took the relaxation's first steps, and DFT finished it. No distortion of lower symmetry was looked for, except any that an order of spins or orbitals brings, so the crystal may be unstable against one.", "The hull is built from a list of measured and predicted phases of these elements, in the same method. Most of those were relaxed by a learned potential and then loosely by DFT, which in a few left the potential's cell as it was.", "In our tests the cohesive energies of 22 transition metals missed by 0.4 eV per atom on average, and a compound carries its elements' errors in proportion.", "The states at the Fermi level are averaged over about 0.1 eV.", "Our list of phases has no other structure of this formula, so none was compared."], "values": {"formation_energy_eV_per_atom": -0.345, "energy_above_hull_meV_per_atom": 0, "cohesive_energy_eV_per_atom": 4.02, "band_gap_eV": 0.0, "states_at_fermi_level_per_eV_per_atom": 0.45, "unenhanced_sommerfeld_coefficient_mJ_per_K2_per_mol_of_atoms": 1.05, "density_g_per_cm3": 8.06, "volume_Å3_per_atom": 14.77, "magnetic_order": "none", "dimensions_of_bonding": 3, "is_polar": false, "nearest_neighbours_Å": {"Ni–Ga": 2.45, "Ni–In": 2.56}, "neighbours": {"Ni": "4 Ga at 2.45 Å, 4 Ni at 2.56 Å and 2 In at 2.56 Å", "In": "6 Ni at 2.56 Å", "Ga": "6 Ni at 2.45 Å and 3 Ga at 2.95 Å"}, "shortest_distances_of_other_pairs_Å": {"In–Ga": 3.54, "In–In": 3.91}, "lowest_mixture_of_other_formulas": [{"formula": "NiGa", "space_group": "P6/mmm", "share_of_atoms": 0.417, "formation_energy_eV_per_atom": -0.402, "structure_is_by_analogy": true}, {"formula": "Ni13Ga9", "space_group": "C2/m", "share_of_atoms": 0.306, "formation_energy_eV_per_atom": -0.376, "structure_is_from": "the Materials Project"}, {"formula": "Ni2In3", "space_group": "P-3m1", "share_of_atoms": 0.278, "formation_energy_eV_per_atom": -0.223, "structure_is_from": "the Materials Project"}], "energy_above_that_mixture_meV_per_atom": -1}, "structure": {"cell": {"a": 5.115, "c": 3.911}, "sites": [["Ni", "3f", 0.5, 0, 0], ["In", "1a", 0, 0, 0], ["Ga", "2d", "1/3", "2/3", 0.5]], "relaxed_in": "r²SCAN", "before_relaxation": {"source": "a calculated one, made by putting other elements into a structure from the Materials Project or the Crystallography Open Database and relaxing it with the learned potential PET-OMat", "space_group": "P6/mmm", "cell": {"a": 5.187, "c": 3.937}, "sites": [["Ni", "3f", 0.5, 0, 0], ["In", "1a", 0, 0, 0], ["Ga", "2d", "1/3", "2/3", 0.5]]}}, "notes_on_the_results": {"notes": ["The formation energy is relative to ferromagnetic fcc Ni, tetragonal In and α-Ga.", "The NiGa in the mixture lies 41 meV per atom below a measured form, which is in space group Pm-3m (COD 1523760).", "No lower state came from starting with parallel spins. The first, coarse run had moments, which died in the relaxation."]}, "run_times": {"relaxation_and_ground_state": ["The learned potential PET-OMat, first guess at the structure, which DFT may not use (6 atoms): 9 s on 4 vCPUs (Intel Xeon).", "r²SCAN single point, 5 runs (6 atoms): from 7 s (441 k-points, light settings) to 13 s (1,300 k-points) on 4 vCPUs (AMD EPYC), summing to 48 s.", "r²SCAN relaxation, 2 runs (6 atoms, 490 k-points, spin-polarised, 5 steps): 24 to 30 s each on 4 vCPUs (AMD EPYC).", "r²SCAN single point with band energies (6 atoms, 640 k-points, bands at 213 k-points): 17 s on 4 vCPUs (AMD EPYC).", "Together these used 8.5 vCPU-minutes."]}}